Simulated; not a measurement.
{"formula": "SrMnTi(PO4)3", "space_group": "Cc", "property": "electric field gradients and quadrupole couplings", "method": {"name": "r²SCAN+U (U = 1.7 eV on Mn and 1.4 eV on Ti)", "program": "dft", "known_error": "In our tests on 74 crystals, none a known magnet or with a U, 83 quadrupole couplings lay typically 10% from the measured ones, but small ones can be far off, and in four salts with nearly degenerate d orbitals Fe's Mössbauer splittings were mostly 1.6 to 3 times too large."}, "notes": ["The gradients are for atoms at rest. Vzz is the tensor's principal value of largest size. A coupling is the size of eQVzz/h, for the isotope's tabulated quadrupole moment Q (Stone, IAEA, INDC(NDS)-0833, 2021). A site's number counts its element's sites in the structure's order.", "The gradients are those of the magnetic state, whose order, uneven filling of the orbitals or slight distortion can give a site a gradient or an asymmetry that the structure's symmetry forbids. Where it makes a site's atoms differ, the largest is given. An NQR line leaves out the hyperfine field of that order, which would split it.", "The remaining notes are on the crystal's structure and ground state.", "In our tests on oxides, the gap in r²SCAN with a U missed measured ones by 0.5 eV on average, and was about as often too wide as too narrow.", "r²SCAN+U can choose the wrong magnetic order, or give one to a crystal that really has none.", "With a U, an order of the d orbitals can distort a crystal far more than it really does."], "caution": "Some of these results are doubtful; see the notes after them.", "structure": {"cell": {"a": 14.867, "b": 8.398, "c": 9.18, "beta": 124.82}, "sites": [["Sr", "4a", 0, 0.2334, 0], ["Mn", "4a", 0.1446, 0.2468, 0.4444], ["Ti", "4a", 0.3552, 0.252, 0.0457], ["P", "4a", 0.1045, 0.1011, 0.7425], ["P", "4a", 0.2488, 0.4642, 0.2337], ["P", "4a", 0.3941, 0.1044, 0.7477], ["O", "4a", 0.0102, 0.1908, 0.7318], ["O", "4a", 0.0926, 0.1016, 0.5683], ["O", "4a", 0.099, 0.0743, 0.2819], ["O", "4a", 0.1685, 0.4302, 0.576], ["O", "4a", 0.18, 0.3467, 0.2548], ["O", "4a", 0.2099, 0.1791, 0.8981], ["O", "4a", 0.2953, 0.1836, 0.5873], ["O", "4a", 0.3267, 0.4392, 0.9067], ["O", "4a", 0.3279, 0.376, 0.2028], ["O", "4a", 0.391, 0.0781, 0.2242], ["O", "4a", 0.4012, 0.1311, 0.921], ["O", "4a", 0.4947, 0.172, 0.7621]], "relaxed_in": "r²SCAN+U (U = 1.7 eV on Mn and 1.4 eV on Ti)", "starting_structure": "a guess, made by putting other elements into a known structure and scaling its cell"}, "values": {"sites": {"Sr": {"Vzz_1e21_V_per_m2": -13.0, "asymmetry": 0.08, "isotope": "87Sr", "quadrupole_coupling_size_MHz": 96.1, "highest_NQR_line_MHz": 16.0}, "Mn": {"Vzz_1e21_V_per_m2": -5.56, "asymmetry": 0.45, "Vzz_axis": "at 90° to its shortest bond (to O)", "isotope": "55Mn", "quadrupole_coupling_size_MHz": 44.4, "highest_NQR_line_MHz": 12.9}, "Ti": {"Vzz_1e21_V_per_m2": -1.52, "asymmetry": 0.46, "isotope": "49Ti", "quadrupole_coupling_size_MHz": 9.08, "highest_NQR_line_MHz": 1.9}, "P1": {"Vzz_1e21_V_per_m2": -2.35, "asymmetry": 0.35}, "P2": {"Vzz_1e21_V_per_m2": -2.34, "asymmetry": 0.55}, "P3": {"Vzz_1e21_V_per_m2": -1.11, "asymmetry": 0.88}, "O1": {"Vzz_1e21_V_per_m2": 9.07, "asymmetry": 0.35, "isotope": "17O", "quadrupole_coupling_size_MHz": 5.61, "highest_NQR_line_MHz": 1.65}, "O2": {"Vzz_1e21_V_per_m2": 8.14, "asymmetry": 0.45, "isotope": "17O", "quadrupole_coupling_size_MHz": 5.04, "highest_NQR_line_MHz": 1.46}, "O3": {"Vzz_1e21_V_per_m2": 10.6, "asymmetry": 0.41, "isotope": "17O", "quadrupole_coupling_size_MHz": 6.57, "highest_NQR_line_MHz": 1.91}, "O4": {"Vzz_1e21_V_per_m2": 10.6, "asymmetry": 0.19, "isotope": "17O", "quadrupole_coupling_size_MHz": 6.59, "highest_NQR_line_MHz": 1.96}, "O5": {"Vzz_1e21_V_per_m2": 8.72, "asymmetry": 0.35, "isotope": "17O", "quadrupole_coupling_size_MHz": 5.4, "highest_NQR_line_MHz": 1.58}, "O6": {"Vzz_1e21_V_per_m2": 9.46, "asymmetry": 0.06, "isotope": "17O", "quadrupole_coupling_size_MHz": 5.85, "highest_NQR_line_MHz": 1.75}, "O7": {"Vzz_1e21_V_per_m2": 10.6, "asymmetry": 0.25, "isotope": "17O", "quadrupole_coupling_size_MHz": 6.59, "highest_NQR_line_MHz": 1.95}, "O8": {"Vzz_1e21_V_per_m2": 9.57, "asymmetry": 0.23, "isotope": "17O", "quadrupole_coupling_size_MHz": 5.92, "highest_NQR_line_MHz": 1.76}, "O9": {"Vzz_1e21_V_per_m2": 9.77, "asymmetry": 0.28, "isotope": "17O", "quadrupole_coupling_size_MHz": 6.05, "highest_NQR_line_MHz": 1.79}, "O10": {"Vzz_1e21_V_per_m2": 9.57, "asymmetry": 0.34, "isotope": "17O", "quadrupole_coupling_size_MHz": 5.92, "highest_NQR_line_MHz": 1.74}, "O11": {"Vzz_1e21_V_per_m2": 9.69, "asymmetry": 0.17, "isotope": "17O", "quadrupole_coupling_size_MHz": 6.0, "highest_NQR_line_MHz": 1.79}, "O12": {"Vzz_1e21_V_per_m2": 10.1, "asymmetry": 0.54, "isotope": "17O", "quadrupole_coupling_size_MHz": 6.24, "highest_NQR_line_MHz": 1.78}}}, "ground_state": {"method": "r²SCAN+U", "program": "dft", "energy_above_hull_meV_per_atom": 21, "magnetic_order": "ferromagnetic"}, "notes_on_the_results": {"notes": ["By Löwdin's projections, Mn's d orbitals hold 4.92 electrons, and dxy + dx²−y² − (dxz + dyz)/2 − dz² is −0.45, with z along the axis of Vzz. These counts move charge from anions to cations, so they compare only between sites with like neighbours, and to about 0.03 electron. A positive imbalance makes Vzz more positive, but uneven p orbitals, which aren't counted, often outweigh it.", "Where the asymmetry is near 1, Vzz's sign and axis say little.", "The remaining notes are on the crystal's structure and ground state.", "The crystal's relaxation began in space group R3c with 36 atoms in the primitive cell, and didn't keep that symmetry.", "The gap depends on the magnetic order: on the k-points of the final runs in r²SCAN+U, an order with opposed spins at +3.5 meV per Mn has a gap about 0.4 eV wider than the given order's.", "The electrons with a U may settle in several states, and this is the lowest that a search found in this cell."]}, "run_times": {"this_property": ["r²SCAN+U single point with electric field gradients (36 atoms, 96 k-points, spin-polarised): 1.9 min on 16 vCPUs (AMD EPYC).", "r²SCAN+U single point (36 atoms, 96 k-points, spin-polarised): 2.4 min on 16 vCPUs (AMD EPYC).", "Together these used 68 vCPU-minutes."]}}